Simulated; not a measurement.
{"formula": "Nd2Pt2O7", "space_group": "Fd-3m", "property": "electric field gradients and quadrupole couplings", "method": {"name": "r²SCAN", "program": "our DFT code", "known_error": "In our tests on 74 crystals, 83 quadrupole couplings of various elements lay typically 10% from the measured ones, and within 25% four times in five, though small ones can be far off."}, "notes": ["The gradients are for atoms at rest. Vzz is the tensor's principal value of largest size. A coupling is the size of eQVzz/h, for the isotope's tabulated quadrupole moment Q (Stone, IAEA, INDC(NDS)-0833, 2021). A site's number counts its element's sites in the structure's order.", "Spin–orbit coupling is left out, which can move the gradients at and beside Pt. In our tests it moved some heavy elements' by next to nothing, and Bi's in Bi₂Se₃ by over half.", "Any hyperfine field from the 4f moments of Nd is left out.", "The remaining notes are on the crystal's structure and ground state.", "Nd is calculated as trivalent, with its 4f electrons held in the core, so their moment and levels are left out. Its PAW file is pslibrary's, regenerated with an added f projector that was set by agreement with VASP.", "In our tests on compounds of Rh, Ir, Pd, Pt or Au with oxygen or a halogen, the gap in r²SCAN was typically 30 to 50% narrower than HSE06's, which may itself be too wide.", "The ground state's values with spin–orbit coupling are our DFT code's without it, plus the changes that VASP finds in r²SCAN, since our DFT code can't add it with our PAW files that hold 4f electrons in the core."], "caution": "Some of these results are doubtful; see the notes after them.", "values": {"sites": {"Nd": {"Vzz_1e21_V_per_m2": null}, "Pt": {"Vzz_1e21_V_per_m2": null}, "O1": {"Vzz_1e21_V_per_m2": 0.0}, "O2": {"Vzz_1e21_V_per_m2": -12.4, "asymmetry": 1.0, "isotope": "17O", "quadrupole_coupling_size_MHz": 7.69, "highest_NQR_line_MHz": 2.03}}}, "structure": {"origin_choice": 2, "cell": {"a": 10.428}, "sites": [["Nd", "16c", 0, 0, 0], ["Pt", "16d", 0.5, 0.5, 0.5], ["O", "8a", 0.125, 0.125, 0.125], ["O", "48f", 0.4161, 0.125, 0.125]], "relaxed_in": "r²SCAN", "starting_structure": "a measured one from the Crystallography Open Database"}, "ground_state": {"method": "r²SCAN", "program": "our DFT code", "energy_above_hull_meV_per_atom": 0, "magnetic_order_without_4f_moments": "none"}, "notes_on_the_results": {"notes": ["In 10²¹ V/m², Vzz comes out as −20.1 (asymmetry 0.00) at Nd. That isn't given as a value, since the 4f electrons are frozen as a round shell, which leaves out their own gradient.", "In 10²¹ V/m², Vzz comes out as +9.17 (asymmetry 0.00) at Pt. That isn't given as a value, since it's what is left of large parts that cancel, on which our codes have disagreed.", "By Löwdin's projections, O2's p orbital along the axis of Vzz holds 1.83 electrons, and the two across it 1.56 each on average. These counts move charge from anions to cations, so they compare only between sites with like neighbours, and to about 0.03 electron. In our tests such counts followed large changes of a gradient, but not always those of about 10%.", "Where the asymmetry is near 1, Vzz's sign and axis say little."]}, "run_times": {"this_property": ["Our DFT code, r²SCAN single point with electric field gradients (22 atoms, 5×5×5 k-mesh): 11 s on 4 vCPUs (AMD EPYC).", "Our DFT code, r²SCAN single point (22 atoms, 5×5×5 k-mesh): 14 s on 4 vCPUs (AMD EPYC).", "Together these used 1.7 vCPU-minutes."]}}